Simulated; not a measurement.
{"formula": "FeS2", "space_group": "Pa-3", "property": "relaxed structure and ground state", "method": {"name": "r²SCAN", "program": "dft", "in_general": "The crystal is relaxed with density functional theory in a plane-wave PAW code, using r²SCAN, a meta-GGA functional, with spin. DFT starts from a learned potential's guess (PET-MAD or PET-OMat) where that lies near the starting structure, and from the starting structure too where the guess goes far. A few collinear magnetic orders are tried wherever a moment survives, and the relaxation keeps the starting symmetry unless such an order lowers it. All this is at 0 K, for perfectly ordered crystals, without zero-point energy, spin–orbit coupling, a Hubbard U or long-range dispersion forces."}, "structure": {"cell": {"a": 5.403}, "sites": [["Fe", "4a", 0, 0, 0], ["S", "8c", 0.385, 0.385, 0.385]], "relaxed_in": "r²SCAN", "starting_structure": "a measured one from the Crystallography Open Database", "before_relaxation": {"space_group": "Pa-3", "cell": {"a": 5.418}, "sites": [["Fe", "4a", 0, 0, 0], ["S", "8c", 0.3848, 0.3848, 0.3848]]}}, "values": {"volume_Å3_per_atom": 13.14, "density_g_per_cm3": 5.05, "formation_energy_eV_per_atom": -0.507, "cohesive_energy_eV_per_atom": 4.03, "band_gap_eV": 0.91, "least_direct_gap_eV": 0.99, "magnetic_order": "none"}, "measured": ["Measured at 295 K: a = 5.418 Å (Zuñiga-Puelles et al., Dalton Transactions, 2019; COD 7700358). The relaxed volume is 0.8% smaller. In the measured cell, the relaxed fractional coordinates put every atom within 0.01 Å of its measured place."], "notes_on_the_results": {"notes": ["Relaxed FeS₂: space group Pa-3, 12 atoms in the primitive cell, 13.14 Å³ per atom, 5.05 g/cm³", "Neighbours: Fe has 6 S at 2.26 Å [FeS₆ octahedron, angles 86 to 94°]. S has 1 S at 2.15 Å and 3 Fe at 2.26 Å. The shortest Fe–Fe distance is 3.82 Å.", "Formation energy: −0.507 eV per atom, from ferromagnetic bcc Fe (space group Im-3m) and orthorhombic S₈ (space group Fddd).", "Cohesive energy: 4.03 eV per atom, from free atoms. The elements' own are Fe 4.67, S 2.95. The calculated values leave out spin–orbit coupling, which lowers the cohesive energy of this crystal by 0.04 eV per atom, to 3.99. That estimate has only the changes in the elements' own cohesive energies.", "Magnetism: no moments. No lower state came from starting with parallel or opposed spins.", "Band gap (r²SCAN): 0.91 eV, indirect, from a point near k = (0.45, 0, 0) to Γ. The least direct gap is 0.99 eV, at Γ. Here k is in the reciprocal axes of the conventional cell."]}, "run_times": {"this_calculation": ["r²SCAN single point, 7 runs (12 atoms): from 2 s (5×5×5 k-mesh, light settings) to 46 s (5×5×5 k-mesh, spin-polarised, light settings) on 4 vCPUs (Intel Xeon), summing to 2.4 min.", "r²SCAN single point, 4 runs (spin-polarised, light settings): from 22 s (12 atoms, 250 k-points) to 2.0 min (24 atoms, 5×5×5 k-mesh) on 16 vCPUs (Intel Xeon), summing to 3.2 min.", "r²SCAN relaxation (12 atoms, 128 k-points, 5 steps): 16 s on 4 vCPUs (Intel Xeon).", "r²SCAN relaxation, 2 runs (24 atoms, 5×5×5 k-mesh, spin-polarised, 8 steps): 1.7 to 2.0 min each on 16 vCPUs (Intel Xeon).", "r²SCAN single point with band energies, 3 runs (12 atoms, 128 k-points): from 4 s (bands at 13 k-points) to 8 s (bands at 59 k-points) on 4 vCPUs (Intel Xeon), summing to 17 s.", "Together these used 2.1 vCPU-hours."]}}